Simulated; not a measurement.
{"title": "A matched pair for the selective deposition of Ru: RuO₄, with Et₂S as the inhibitor, on TiN(100) and on SiO₂", "precursor": "RuO₄ [ruthenium tetroxide]", "inhibitor": "Et₂S [diethyl sulfide]", "co-reactant": "H₂ [hydrogen]", "series": ["Selective deposition: each precursor, after Et₂S [diethyl sulfide], on two surfaces. The first is bare TiN(100), and the second is amorphous SiO₂ with 4.1 OH per nm²", "Selective deposition: RuO₄ [ruthenium tetroxide], after each inhibitor, on two surfaces. The first is bare TiN(100), and the second is amorphous SiO₂ with 4.1 OH per nm²"], "method": "Plane-wave PAW DFT, on periodic slabs. Learned potentials quenched any glass and proposed the poses and paths, and r²SCAN+rVV10 refined the lowest, so it gives the structures, bond lengths and charges. The other functionals' energies are single points on those structures, with hybrids only where the slab has a gap. A lower pose or path may exist, and only a few sorts of first reaction were searched. On a layer those were up to three sorts at what is left of the surface, and one attack on the inhibitor.", "known_errors": "Such calculations failed our test of whether they predict a measured selectivity. A kinetic rule, which we fixed beforehand, turned their energies into a call of growth on one surface, on the other, or with no selectivity. It was right for 22 of 50 published cases (44%), where always saying “no selectivity” is right for 25. Of the 25 selective cases it got 6 and had 3 backwards, and it called 9 of the other 25 selective. Where all the functionals agreed it was right for 19 of 38. On 24 further cases it got 11, as does that same guess. This tests the slabs, the energies and that rule together, and says nothing of any one energy's accuracy. The simpler comparisons of rates that are given here weren't tested themselves, and neither they nor the methods' agreement should be read as a forecast of whether or where a film grows. Each surface is one small, ideal patch, which is taken to stay as it is. A rate is that of the most reactive site that was found, however scarce, so a face with few such sites can seem as reactive as one with many. Steps, grain boundaries, dirt, later reactions, the precursor's decomposition in the gas and the growth of nuclei are left out, so a ratio of first steps' rates isn't a film's selectivity. This method's transition states missed our check against measurements: r²SCAN+rVV10 put 18 of 19, mostly of small molecules on silicon and metals, lower against the gas than experiments do, and was off by 0.38 eV on average (76% of their mean size, or 3.7 decades in a rate at 250 °C), and rev-vdW-DF2 by 0.30 eV (59%). A second check judged r²SCAN+rVV10's mean errors by pass marks that we fixed beforehand. Its measurements are mostly of small molecules, and its desorptions mostly of weakly bound ones, near 200 K. The 55 free-energy barriers to desorption from metals were 22% off, mostly too high, which passes, but is no better than guessing one value for all (rev-vdW-DF2 was 30% off, mostly too low, and misses). Without Au and Ag r²SCAN+rVV10's error is 32%, which would miss. The 31 on bare oxides and graphite were 18% off, which passes (rev-vdW-DF2 was 29% off, and misses). The 20 prefactors of desorption were 1.5 decades off, mostly too high, which only just passes, but is no better than guessing one value for all. The 16 free-energy barriers to a first reaction on metals were 26% off, mostly too low, which misses (rev-vdW-DF2 was 26% off, mostly too low, and misses). The 14 free-energy barriers to a layer's decomposition on metals were 51% off, mostly too high, which misses, and is no better than guessing one value for all (rev-vdW-DF2 was 50% off, and misses). The worst was four times too high, in a perfect layer that left its fragments no free site, and 3 more layers gave no value. The 10 chances that a precursor reacts at a collision were 4.2 decades off, too high in 8, which misses, and is no better than guessing one value for all (rev-vdW-DF2 was 4.0 decades off, too high in 8, and misses). About half of those references are our estimates from the dose that saturates a face, whereas the calculation is for its best site. The 12 chances that H₂ or CH₄ reacts at a collision with a metal were 1.6 decades off, too high in 12, which passes (rev-vdW-DF2 was 1.0 decades off, too high in 10, and passes). The 43 full layers' densities were 27% off, which misses. On metals the outcome was right for 42 of 43 molecules that react on heating, and 18 of 27 that leave whole, which misses. Another 5 of its slowest cases hadn't ended. No rate was checked for a precursor of Mo, Ru or Hf, on a native oxide, or for any precursor on a layer. The SiO₂ slab isn't in its lowest form. The values here count from the slab as it was prepared, unless they say otherwise.", "definitions": "Energies are electronic ones, in eV, with no zero-point term. A binding energy, a top and a reaction energy count from the surface and the molecule apart, and are negative where they lie lower. A reaction's top is its highest saddle, or what stands in for one, and its products may lie higher still. Its barrier is that top above the whole molecule's bound state, as it's given. No barrier was searched between that state and the gas or a path's start, so the desorption barrier is taken as the binding's size. A reaction's values are those of the site where its path was followed, and its product may lie lower at another. A table of the fastest reaction's rates takes each method's own fastest at each temperature. But on a layer each reaction's way in from the gas was followed too, and gives the top where it's the harder step. A layer's loss counts from the intact layer, with any co-reactant apart. It's that of one of the better-held molecules, so a weaker one may go sooner, and the last ones later. A method that has no value for it is given r²SCAN+rVV10's in the fates. Those and the uptakes are a freshly dosed layer's, before any co-reactant. A star marks what is bound to the surface, and ·H a molecule or ligand that has taken up a hydrogen.", "rates": {"about": "Rates are by transition-state theory, from each named method's energies on r²SCAN+rVV10's structures, with a value for each temperature. The spread is the range of the methods' logarithms. rev-vdW-DF2 and optB88-vdW are close kin, so their agreement shows little. Gases are ideal, with their translation, rigid rotation, symmetry number and spin. Calculated vibrations are r²SCAN+rVV10's harmonic ones, of the whole molecule and of the surface's light atoms that it engages. A small imaginary one counts as real, and any under 50 cm⁻¹ is raised to that. Vibrations from the clean face are r²SCAN+rVV10's harmonic ones for the same sort of state without the inhibitor, so they leave out any entropy that crowding takes. Estimated vibrations come from a rule of ours, which turns a gas's rigid motions into soft vibrations and is fitted to calculated ones, so their prefactors are only typical ones. On 919 calculated states, most of them outside that fit, it misses the free energy's thermal part by 12% on average (about 13-fold in a rate at 280 °C), and by far more with bulky ligands, so it's shifted to match a like calculated state where there is one. Every site is taken to cover 0.2 nm², to match the calculated one, to ignore its neighbours and to trap each molecule that strikes it while it's empty. Desorption follows from that by detailed balance. “At once” marks a constant over kT/h, about 10¹³ s⁻¹, where this theory fails and no spread is given. A reaction's rate is how fast an unreacted site is converted for good, if that were its only reaction. A product can fall back until its by-product leaves, or until a further step uses it up, which is assumed to take a second. Only the time that a site spends unreacted is counted, so a rate can exceed that step's. A layer's group that leaves as a molecule counts as lost only once it's in the gas. An H atom that splits off an arriving molecule on a metal is assumed not to return. The rate includes the wait for a molecule, so it can't exceed the collisions, and methods that all reach that limit may still differ on the barrier. Tunnelling, other conformers and a weakly bound molecule's free gliding are left out, so the spread isn't the whole error. These are single steps on an ideal face, and not rates of growth.", "celsius": [150, 250, 350], "pressures_Pa": {"precursor": 10, "inhibitor": 100, "co-reactant": 100}}, "surfaces": {"TiN(100)": {"is": "bare TiN(100)", "work_function_eV": {"r²SCAN+rVV10": 2.79}}, "SiO₂": {"is": "amorphous SiO₂ with 4.1 OH per nm²", "note": "This is one patch of 1.5 nm² of one glass, whose sites differ from each other and from other patches'. It has strained small rings, and hollows about 5 Å deep.", "slab's_band_edges_from_the_vacuum_eV": {"r²SCAN+rVV10": {"highest_filled": -8.15, "lowest_empty": -1.93}, "HSE06-D3(BJ)": {"highest_filled": -9.09, "lowest_empty": -1.75}}}}, "precursor_on_the_clean_surfaces": {"TiN(100)": {"cell": "1.16 nm², 104 atoms before the gas, 3×3 k-points and 540 eV", "doubts": ["Some of these results are doubtful; see the notes after them."], "whole_molecule": {"held_by": "4 bonds between its O and the face's Ti and 1 bond between its Ru and the face's N", "shortest_distances_Å": {"its O to the face's Ti": 1.73, "its Ru to the face's N": 1.98}, "its_most_stretched_bond": "Ru–O, by 22%", "bader_charge_of_the_bound_molecule_e": -2.63, "binding_energy_eV": {"r²SCAN+rVV10": -8.75, "rev-vdW-DF2": -7.29, "optB88-vdW": -7.72, "spread": "1.46 eV (17%)"}, "vibrations": "calculated", "desorption": {"log10_prefactor_per_second_at_250_C": 17.5, "log10_rate_constant_per_second": {"r²SCAN+rVV10": [-85.8, -66.1, -52.7], "rev-vdW-DF2": [-68.4, -51.9, -40.8], "optB88-vdW": [-73.5, -56.1, -44.3], "spread": [17.4, 14.2, 11.9]}}}, "fastest_reaction_by_r²SCAN+rVV10_at_250_C": {"equation": "RuO₄ → RuO₂* + O* + O*, in which further bonds part too", "doubts": ["Some of these results are doubtful; see the notes after them."], "sort": "scission of its Ru–O bond", "lengths_at_its_top_Å": {"Ru–O, parting": 2.93}, "bader_charge_of_the_gas's_atoms_at_its_end_e": -3.13, "barrier_eV": {"r²SCAN+rVV10": 1.77, "rev-vdW-DF2": 1.67, "optB88-vdW": 1.65, "spread": "0.12 eV (7%)"}, "top_eV": {"r²SCAN+rVV10": -6.99, "rev-vdW-DF2": -5.62, "optB88-vdW": -6.07, "spread": "1.37 eV (20%)"}, "reaction_energy_eV": {"r²SCAN+rVV10": -7.85, "rev-vdW-DF2": -6.43, "optB88-vdW": -6.95, "spread": "1.42 eV (18%)"}, "vibrations": "calculated", "log10_prefactor_per_second_at_250_C": 12.9, "notes_on_the_results": {"doubts": ["By r²SCAN+rVV10 at 250 °C its product mostly falls back, so its rate rests on the assumed further step, and would be higher if that is quicker.", "One of its bonds parts where no saddle was located, so its saddle is that of another stage.", "Bonds other than its own changed too, and the energies include that."]}}, "log10_rate_of_the_fastest_reaction_per_site_per_second": {"r²SCAN+rVV10": [-10.1, -8.1, -6.7], "rev-vdW-DF2": [-9.6, -7.7, -6.3], "optB88-vdW": [-8.6, -6.8, -5.6], "spread": [1.5, 1.3, 1.1]}, "notes_on_the_results": {"doubts": ["The bound molecule has a bond far longer than in the gas (Ru–O, by 22%), so it's only loosely called whole."]}}, "SiO₂": {"cell": "1.45 nm², 101 atoms before the gas, 1×1 k-points and 540 eV", "whole_molecule": {"held_by": "no bond or hydrogen bond, going by distances", "shortest_distances_Å": {"its Ru to the face's O": 3.24}, "bader_charge_of_the_bound_molecule_e": -0.02, "binding_energy_eV": {"r²SCAN+rVV10": -0.64, "rev-vdW-DF2": -0.49, "optB88-vdW": -0.7, "HSE06-D3(BJ)": -0.7, "ωB97M-V": -0.62, "spread": "0.21 eV (33%)"}, "vibrations": "calculated", "desorption": {"log10_prefactor_per_second_at_250_C": 15.2, "log10_rate_constant_per_second": {"r²SCAN+rVV10": [8.9, 10.1, 10.9], "rev-vdW-DF2": [10.6, 11.5, 12.1], "optB88-vdW": [8.2, 9.5, 10.4], "HSE06-D3(BJ)": [8.2, 9.6, 10.5], "ωB97M-V": [9.1, 10.3, 11.1], "spread": [2.4, 2.0, 1.7]}}}, "fastest_reaction_by_r²SCAN+rVV10_at_250_C": {"equation": "O–H* + RuO₄ → O–RuO₃(OH)*", "doubts": ["Some of these results are doubtful; see the notes after them."], "sort": "addition of the face's O–H to its oxo ligand", "lengths_at_its_top_Å": {"O–H, parting": 1.39, "H–O, forming": 1.07, "Ru–O, forming": 2.22}, "bader_charge_of_the_gas's_atoms_at_its_end_e": -0.1, "barrier_eV": {"r²SCAN+rVV10": 1.28, "rev-vdW-DF2": 1.2, "optB88-vdW": 1.24, "HSE06-D3(BJ)": 1.5, "ωB97M-V": 1.59, "spread": "0.39 eV (30%)"}, "top_eV": {"r²SCAN+rVV10": 0.64, "rev-vdW-DF2": 0.71, "optB88-vdW": 0.53, "HSE06-D3(BJ)": 0.81, "ωB97M-V": 0.97, "spread": "0.44 eV (69%)"}, "reaction_energy_eV": {"r²SCAN+rVV10": 0.51, "rev-vdW-DF2": 0.62, "optB88-vdW": 0.41, "HSE06-D3(BJ)": 0.64, "ωB97M-V": 0.67, "spread": "0.26 eV (51%)"}, "vibrations": "calculated", "log10_prefactor_per_second_at_250_C": 11.0, "notes_on_the_results": {"doubts": ["By r²SCAN+rVV10 at 250 °C its product mostly falls back, so its rate rests on the assumed further step, and would be higher if that is quicker."]}}, "log10_rate_of_the_fastest_reaction_per_site_per_second": {"r²SCAN+rVV10": [-19.1, -17.8, -16.9], "rev-vdW-DF2": [-20.4, -18.8, -17.7], "optB88-vdW": [-17.9, -16.8, -16.0], "HSE06-D3(BJ)": [-20.7, -19.1, -17.9], "ωB97M-V": [-21.1, -19.4, -18.2], "spread": [3.2, 2.6, 2.2]}}}, "inhibitor_on_the_clean_surfaces": {"TiN(100)": {"cell": "1.16 nm², 104 atoms before the gas, 3×3 k-points and 510 eV", "whole_molecule": {"held_by": "1 bond between its S and the face's Ti", "shortest_distances_Å": {"its S to the face's Ti": 2.68}, "bader_charge_of_the_bound_molecule_e": -0.03, "binding_energy_eV": {"r²SCAN+rVV10": -1.07, "rev-vdW-DF2": -0.94, "optB88-vdW": -1.06, "spread": "0.13 eV (12%)"}, "vibrations": "calculated", "desorption": {"log10_prefactor_per_second_at_250_C": 16.8, "log10_rate_constant_per_second": {"r²SCAN+rVV10": [5.2, 7.4, 8.9], "rev-vdW-DF2": [6.7, 8.7, 9.9], "optB88-vdW": [5.3, 7.5, 9.0], "spread": [1.5, 1.3, 1.0]}}}, "fastest_reaction_by_r²SCAN+rVV10_at_250_C": {"equation": "Et₂S → C₂H₅S* + C₂H₅*", "doubts": ["Some of these results are doubtful; see the notes after them."], "sort": "scission of its C–S bond", "lengths_at_its_top_Å": {"C–S, parting": 2.55}, "bader_charge_of_the_gas's_atoms_at_its_end_e": -1.12, "barrier_eV": {"r²SCAN+rVV10": 1.08, "rev-vdW-DF2": 1.16, "optB88-vdW": 1.1, "spread": "0.08 eV (7%)"}, "top_eV": {"r²SCAN+rVV10": 0.01, "rev-vdW-DF2": 0.22, "optB88-vdW": 0.04, "spread": "0.21 eV"}, "reaction_energy_eV": {"r²SCAN+rVV10": -1.66, "rev-vdW-DF2": -1.25, "optB88-vdW": -1.5, "spread": "0.41 eV (25%)"}, "vibrations": "calculated", "log10_prefactor_per_second_at_250_C": 14.3, "notes_on_the_results": {"doubts": ["Its reaction energy is that of a lower form of the product, to which no way was calculated."]}}, "log10_rate_of_the_fastest_reaction_per_site_per_second": {"r²SCAN+rVV10": [2.0, 2.5, 1.9], "rev-vdW-DF2": [-0.1, 0.2, -1.4], "optB88-vdW": [1.8, 2.2, 0.6], "spread": [2.1, 2.3, 3.3]}, "other_reactions": [{"equation": "Et₂S → C₄H₉S* + H*, by C–H scission, with the H going to the face's N", "r²SCAN+rVV10": {"top_eV": 0.15, "reaction_energy_eV": 0.0}, "notes_on_the_results": {"doubts": ["At 250 °C its product mostly falls back."]}}, {"equation": "Et₂S → C₄H₉S* + H*, by C–H scission, on the face's metal atoms", "r²SCAN+rVV10": {"top_eV": 0.57, "reaction_energy_eV": -0.63}}]}, "SiO₂": {"cell": "1.45 nm², 101 atoms before the gas, 1×1 k-points and 540 eV", "whole_molecule": {"held_by": "2 hydrogen bonds between its S and the face's H", "shortest_distances_Å": {"its S to the face's H": 2.28}, "bader_charge_of_the_bound_molecule_e": 0.1, "binding_energy_eV": {"r²SCAN+rVV10": -0.97, "rev-vdW-DF2": -0.97, "optB88-vdW": -1.18, "HSE06-D3(BJ)": -1.1, "ωB97M-V": -0.96, "spread": "0.22 eV (23%)"}, "vibrations": "calculated", "desorption": {"log10_prefactor_per_second_at_250_C": 16.0, "log10_rate_constant_per_second": {"r²SCAN+rVV10": [5.8, 7.8, 9.1], "rev-vdW-DF2": [5.9, 7.8, 9.1], "optB88-vdW": [3.4, 5.9, 7.5], "HSE06-D3(BJ)": [4.4, 6.6, 8.1], "ωB97M-V": [6.0, 7.9, 9.2], "spread": [2.6, 2.0, 1.7]}}}, "reactions": "None was found, of the sorts that are searched."}}, "inhibitor_layers": {"TiN(100)": {"form": "a layer of C₂H₅S and C₂H₅ from Et₂S, held by S–Ti bonds (Et₂S → C₂H₅S* + C₂H₅*)", "doubts": ["Some of these results are doubtful; see the notes after them."], "molecules_in_the_cell": 4, "molecules_per_nm2": 2.2, "height_Å": 4.5, "bonds_to_the_face_of_its_largest_fragment": {"S–Ti": {"for_each_molecule": 1.5, "mean_Å": 2.55}}, "share_of_the_face_hidden_from_above": 0.86, "widest_opening_from_above_Å": 1.8, "widest_opening_with_one_missing_Å": 4.2, "energy_of_adding_the_first_eV": {"r²SCAN+rVV10": -1.61, "rev-vdW-DF2": -1.19, "optB88-vdW": -1.43, "spread": "0.42 eV (26%)"}, "loss_by_heat": {"equation": "C₂H₅S* → C₂H₅* + S*", "doubts": ["Some of these results are doubtful; see the notes after them."], "top_eV": {"r²SCAN+rVV10": 1.59, "rev-vdW-DF2": 1.7, "optB88-vdW": 1.6, "spread": "0.11 eV (7%)"}, "reaction_energy_eV": {"r²SCAN+rVV10": 0.56, "rev-vdW-DF2": 0.79, "optB88-vdW": 0.66, "spread": "0.23 eV (41%)"}, "vibrations": "calculated and estimated", "log10_rate_of_crossing_its_top_per_molecule_per_second": {"r²SCAN+rVV10": [-5.0, -1.5, 1.0], "rev-vdW-DF2": [-6.3, -2.5, 0.1], "optB88-vdW": [-5.2, -1.6, 0.8], "spread": [1.3, 1.0, 0.9]}, "notes_on_the_results": {"doubts": ["By r²SCAN+rVV10 at 250 °C its product mostly falls back, so its rate of crossing is an upper limit on its decomposing by this path.", "In C₂H₅S* → C₂H₅* + S* nothing was followed to the gas. Its products lie where the path ended, which may be far above their lowest places. So the molecule may decompose nearly as fast as it crosses that top."]}}, "loss_by_H₂": {"equation": "C₂H₅S* + H₂ → C₂H₆S + H*", "top_eV": {"r²SCAN+rVV10": 0.43, "rev-vdW-DF2": 0.48, "optB88-vdW": 0.51, "spread": "0.08 eV (19%)"}, "note": "In r²SCAN+rVV10 its top is crossed far faster than this, and the rate is set by the escape of what leaves.", "reaction_energy_with_the_by_product_adsorbed_eV": {"r²SCAN+rVV10": 0.4, "rev-vdW-DF2": 0.49, "optB88-vdW": 0.48, "spread": "0.09 eV (22%)"}, "reaction_energy_with_the_by_product_in_the_gas_eV": {"r²SCAN+rVV10": 1.62, "rev-vdW-DF2": 1.6, "optB88-vdW": 1.73, "spread": "0.13 eV (8%)"}, "vibrations": "calculated", "log10_rate_per_molecule_per_second": {"r²SCAN+rVV10": [-10.7, -7.1, -4.7], "rev-vdW-DF2": [-10.4, -6.9, -4.5], "optB88-vdW": [-12.0, -8.2, -5.6], "spread": [1.6, 1.3, 1.1]}}, "notes_on_the_results": {"doubts": ["The program warned of the cell with 5 molecules (density in vacuum)."]}}, "SiO₂": {"no_layer": "No layer was built, since by r²SCAN+rVV10 the whole molecule leaves within a second even at 100 °C, and no reaction that was found would leave a lasting product within an hour at 1 kPa and up to 400 °C."}}, "precursor_on_a_full_layer": {"TiN(100)": {"note": "These take the layer as given, though r²SCAN+rVV10 doesn't show it to stay at 350 °C.", "cell": "1.78 nm², with 220 atoms in the slab and its layer, 2×2 k-points and a cutoff of 540 eV", "not_searched": ["No further reaction was searched, since in the learned potential the precursor reacts freely with the face itself."], "whole_molecule": {"held_by": "bonding of its O to the face's Ti", "shortest_distances_Å": {"its O to the face's Ti": 1.75}, "height_of_its_Ru_above_the_undisturbed_layer's_highest_heavy_atom_Å": -1.6, "bader_charge_of_the_bound_molecule_e": -1.93, "binding_energy_eV": {"r²SCAN+rVV10": -5.56, "rev-vdW-DF2": -4.5, "optB88-vdW": -4.93, "spread": "1.06 eV (19%)"}, "vibrations": "estimated", "desorption": {"log10_prefactor_per_second_at_250_C": 17.8, "log10_rate_constant_per_second": {"r²SCAN+rVV10": [-48.1, -35.5, -26.9], "rev-vdW-DF2": [-35.6, -25.3, -18.4], "optB88-vdW": [-40.7, -29.5, -21.9], "spread": [12.5, 10.2, 8.5]}}}, "fastest_reaction_by_r²SCAN+rVV10_at_250_C": {"equation": "RuO₄ → RuO₃* + O*", "doubts": ["Some of these results are doubtful; see the notes after them."], "sort": "scission of its Ru–O bond", "lengths_at_its_top_Å": {"Ru–O, parting": 3.08}, "barrier_eV": {"r²SCAN+rVV10": 0.15, "rev-vdW-DF2": 0.09, "optB88-vdW": 0.08, "spread": "0.07 eV (47%)"}, "top_eV": {"r²SCAN+rVV10": -5.41, "rev-vdW-DF2": -4.42, "optB88-vdW": -4.86, "spread": "0.99 eV (18%)"}, "reaction_energy_eV": {"r²SCAN+rVV10": -6.15, "rev-vdW-DF2": -5.09, "optB88-vdW": -5.54, "spread": "1.06 eV (17%)"}, "vibrations": "from the clean face and estimated", "log10_prefactor_per_second_at_250_C": 13.2, "notes_on_the_results": {"doubts": ["Its saddle wasn't followed down to the reactants and the products.", "Other bonds changed too, or an inhibitor was pushed up, and the energies include that."]}}, "log10_rate_of_the_fastest_reaction_per_site_per_second": {"r²SCAN+rVV10": [4.3, 4.2, 4.2], "rev-vdW-DF2": [4.3, 4.2, 4.2], "optB88-vdW": [4.3, 4.2, 4.2], "spread": [0.0, 0.0, 0.0]}}}, "precursor_on_a_layer_with_one_molecule_missing": {"TiN(100)": {"note": "These take the layer as given, though r²SCAN+rVV10 doesn't show it to stay at 350 °C.", "cell": "1.78 nm², with 205 atoms in the slab and its layer, 2×2 k-points and a cutoff of 540 eV", "not_searched": ["No further reaction was searched, since in the learned potential the precursor reacts freely with the face itself."], "whole_molecule": "No adsorbed state in which it stays whole is given.", "fastest_reaction_by_r²SCAN+rVV10_at_250_C": {"equation": "RuO₄ → RuO₃* + O*", "doubts": ["Some of these results are doubtful; see the notes after them."], "sort": "scission of its Ru–O bond", "reaction_energy_eV": {"r²SCAN+rVV10": -8.06, "rev-vdW-DF2": -6.65, "optB88-vdW": -7.07, "spread": "1.41 eV (17%)"}, "vibrations": "from the clean face", "notes_on_the_results": {"doubts": ["A constrained structure stands in for its transition state, so its rate is rough.", "No top was located before its product, and none is given. A constrained structure beyond that product stands in for one in its rates, which would be about the same without it.", "Other bonds changed too, or an inhibitor was pushed up, and the energies include that."]}}, "log10_rate_of_the_fastest_reaction_per_site_per_second": {"r²SCAN+rVV10": [4.3, 4.3, 4.2], "rev-vdW-DF2": [4.3, 4.3, 4.2], "optB88-vdW": [4.3, 4.3, 4.2], "spread": [0.0, 0.0, 0.0]}, "other_reactions": [{"equation": "RuO₄ → its products* (Ru–O parted)", "doubts": ["Some of these results are doubtful; see the notes after them."], "r²SCAN+rVV10": {"reaction_energy_eV": -8.29}, "notes_on_the_results": {"doubts": ["No barrier was found.", "That nothing hinders its way from the gas is the learned potential's finding alone.", "The search moved inhibitors by up to 1.7 Å across the face, and the energies include that. No barrier to those moves was calculated, so the layer may block more than this shows."]}}], "notes_on_the_results": {"doubts": ["No sound bound state of the whole precursor was found, but a pose reacted as DFT relaxed it."]}}}, "comparison": {"about": "These are calculated steps on ideal slabs, and no forecast of whether or where a film grows, even where the methods agree. A rule that we built on such steps called 22 of 50 published cases of selective deposition rightly (44%), where always saying “no selectivity” gets 25. What follows comes from the same states as the rates above. The precursor's uptake is how often an empty site gains it for at least a second. Where the bound molecule stays that long, every collision is assumed to count, less any that a calculated saddle before that state turns back. Otherwise it's the collisions times the chance of its likeliest reaction that leaves its central atom there. It has a range where a product can fall back or carry that atom off, or where the whole molecule, if it ignored its neighbours, would fill most sites but leaves within a second, as the further step that uses that state up takes a second or no time. Where r²SCAN+rVV10 has a by-product leave within that second, its calculated exit is the further step, and gives no range. By our own criterion the inhibitor stays where a lone molecule takes the layer's form within 100 s at 100 Pa, and then can't return to the gas within a second. A form that loses an H to a metal, or an acidic one to a bare metallic nitride's N or a metal's adsorbed O (whose hop to the metal is assumed), stays instead unless it's over 0.2 eV uphill in free energy, with that H adsorbed or gone as H₂ at 0.1 Pa, and always where we lack the H's energy. The layer is then taken to be complete, unless heat removes one of its molecules, or takes one over the top of a scission on a metal (other than a β hydrogen's), within a second, which may only thin it, and the precursor then has no rate. Nor has it where a form that wouldn't last crosses such a top, or loses one of two fragments other than H, sooner than it returns to the gas. Otherwise, where no form stays the surface is taken to be clean, though a few molecules may still break there, and where only another form does, whose layer wasn't calculated, the precursor has no rate. A layer is full by our own cut-off on what a further molecule gains, and a missing molecule's site is as it was before the inhibitor came. Further bonds, cross-links and reactions of a molecule's leftover ligands are left out, and only a few sorts of loss were searched. A form that has given off a by-product is assumed not to return, though on a hydroxylated oxide it might, by taking a neighbouring OH's proton.", "the_inhibitor's_fate": {"TiN(100)": {"r²SCAN+rVV10": ["stays", "stays", "stays in another form"], "rev-vdW-DF2": ["stays", "stays but may not fill its layer", "doesn't stay but may leave fragments"], "optB88-vdW": ["stays", "stays", "stays in another form"]}, "SiO₂": {"r²SCAN+rVV10": ["doesn't stay", "doesn't stay", "doesn't stay"], "rev-vdW-DF2": ["doesn't stay", "doesn't stay", "doesn't stay"], "optB88-vdW": ["doesn't stay", "doesn't stay", "doesn't stay"], "HSE06-D3(BJ)": ["doesn't stay", "doesn't stay", "doesn't stay"], "ωB97M-V": ["doesn't stay", "doesn't stay", "doesn't stay"]}}, "log10_of_the_precursor's_uptake_on_TiN(100)_over_that_on_SiO₂": {"without the inhibitor": {"r²SCAN+rVV10": ["11.3 to 23.4", "10.0 to 22.0", "9.1 to 21.1"], "rev-vdW-DF2": ["12.2 to 24.7", "10.7 to 23.1", "9.6 to 21.9"], "optB88-vdW": ["10.1 to 22.2", "9.0 to 21.1", "8.2 to 20.3"], "spread": [2.5, 2.0, 1.6]}}, "at_250_C": {"the inhibitor": "By r²SCAN+rVV10, on TiN(100) the inhibitor stays, and on SiO₂ it doesn't stay. On TiN(100) heat breaks up a better-held molecule of the layer in very roughly 10^1 s (C₂H₅S* → C₂H₅* + S*, +0.6 eV), though its fragments may rejoin. What that leaves can differ from the calculated gap.", "without the inhibitor": "By r²SCAN+rVV10, on TiN(100) the precursor binds by 8.8 eV and stays, and is assumed to be taken up at every collision, which is an upper limit, as any barrier on its way in is left out. On TiN(100) its bound state already has a bond far longer than in the gas, and so is partly reacted. On SiO₂ the precursor is taken up by reacting (O–H* + RuO₄ → O–RuO₃(OH)*), at under 10^-10 s⁻¹, or at about 10^-6 s⁻¹ if that product, which can fall back, is used up at once. Its calculated uptake is at least tenfold faster on TiN(100) by all 3 methods."}}, "run_times": {"about": "Measured hours of all the calculations that this pair draws on, most of which other records share. A card is a GPU.", "programs": ["dft", "dft", "PET-MAD-S 1.6.0", "dft-python", "simple-dftd3 1.7"], "r²SCAN+rVV10": {"core_hours": 1776.0}, "rev-vdW-DF2": {"core_hours": 162.09}, "optB88-vdW": {"core_hours": 168.86}, "HSE06-D3(BJ)": {"core_hours": 0.14, "card_hours": 0.04}, "ωB97M-V": {"core_hours": 0.34, "card_hours": 0.07}, "searches, and other runs": {"core_hours": 552.13, "card_hours": 0.1}}}